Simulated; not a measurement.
{"material": "amorphous Al₆₃Si₃₂B₅ oxynitride with 33% N", "family": "silicate glasses and oxynitrides", "design": {"base": "Al", "second": "B", "second_percent": 5, "third": "Si", "third_percent": 32, "fourth": null, "fourth_percent": 0, "nitrogen": 33}, "nominal_atomic_percent": {"Al": 25.98, "B": 2.06, "N": 19.39, "O": 39.37, "Si": 13.2}, "method": "The learned potential PET-MAD-S 1.6 cooled 6 melts of about 98 atoms (starting temperature 3900 to 4500 K) at 110 to 120 K/ps, with its pressure corrected to DFT's, to 45% of their starting temperature, and then to 300 K in a few ps. r²SCAN+rVV10 then relaxed each glass's atoms and volume at 0 K. Springs kept the hot anions from pairing. So fast a quench leaves more disorder than a real glass has, and the composition may really crystallise or unmix. VASP then calculated the cells in r²SCAN+rVV10 at one k-point, without spin. A learned potential proposes how the ions follow a strain or a field, and directions in which it slides are pinned. That can leave one cell's modulus a fifth too high. The moduli are Voigt's averages, an upper bound. Neighbours are counted within 1.32 times the cation's usual distance to its three nearest anions, and their means are over the cations. The mean bond length averages each kind of bond's median. The formation energy is from the elements' crystals and molecules, with no correction. The electrons' responses are plain r²SCAN's. The spectrum is of independent electrons on a finer mesh, with the empty bands raised by HSE06's shift. Tauc's line is fitted where α is 30,000 to 200,000 per cm, and no gap is given where it ends well below the cells' lowest transitions. The index is at 633 nm, from ε∞ in a finite field, with that spectrum's dispersion.", "check_against_measurements": {"summary": "Against measurements on dense films and bulk glasses of oxides and oxynitrides, this method's mean error, and its root-mean-square error in a change, were: density 1% low and 5% (45 cases); Young's modulus 18% low and 21% (29 cases); index 1% high and 3% (34 cases); dielectric constant κ 3% low and 37% (76 cases); Tauc gap 13% low and 23% (31 cases, and 1 with no value). Over amorphous materials of all sorts, they were 1% high and 2% for 50 bond lengths, and 1% high and 13% for 53 coordination numbers. No formation energy or thermal conductivity was compared.", "properties": {"density": {"bar": "met", "least_change_taken_as_resolved": "12%"}, "Young's modulus": {"bar": "missed, with an error in a change of 21% (23% among films), against a bar of 11% and 64% for predicting no change", "least_change_taken_as_resolved": "26%"}, "refractive index": {"bar": "missed, with an error in a change of 4.1% among films, against a bar of 3.5% and 19% for predicting no change", "least_change_taken_as_resolved": "7%"}, "dielectric constant κ": {"bar": "missed, with an error in a change of 37% (45% among films), against a bar of 15% and 90% for predicting no change", "least_change_taken_as_resolved": "45%"}, "Tauc gap": {"bar": "missed, with an error in a change of 23%, against a bar of 9% and 39% for predicting no change", "least_change_taken_as_resolved": "26%"}, "mean bond length": {"bar": "missed, with an error in a change of 2.7% among films, against a bar of 2% and 22% for predicting no change", "least_change_taken_as_resolved": "4%"}, "mean coordination number": {"bar": "missed, with an error in a change of 13% (15% among films), against a bar of 10% and 69% for predicting no change", "least_change_taken_as_resolved": "17%"}}}, "density_g_per_cm3": {"mean": 2.966, "standard_error": 0.049, "cells": 6}, "youngs_modulus_gpa": {"mean": 156.481, "standard_error": 9.013, "cells": 6}, "refractive_index": {"mean": 1.781, "standard_error": 0.011, "cells": 4}, "static_dielectric_constant": {"mean": 8.451, "standard_error": 0.479, "cells": 4}, "tauc_gap_ev": {"mean": 5.093, "standard_error": 0.065, "cells": 4}, "mean_coordination": {"mean": 4.165, "standard_error": 0.043, "cells": 6}, "mean_bond_length_angstrom": {"mean": 1.775, "standard_error": 0.002, "cells": 6}, "formation_energy_ev_per_atom": {"mean": -2.407, "standard_error": 0.01, "cells": 6}, "neighbours": {"Al": {"N": {"number": 1.579, "median_distance_angstrom": 1.89}, "O": {"number": 2.743, "median_distance_angstrom": 1.816}}, "B": {"N": {"number": 1.667, "median_distance_angstrom": 1.452}, "O": {"number": 1.333, "median_distance_angstrom": 1.397}}, "N": {"Al": {"number": 2.105, "median_distance_angstrom": 1.89}, "B": {"number": 0.175, "median_distance_angstrom": 1.452}, "Si": {"number": 1.175, "median_distance_angstrom": 1.713}}, "O": {"Al": {"number": 1.805, "median_distance_angstrom": 1.816}, "B": {"number": 0.069, "median_distance_angstrom": 1.397}, "Si": {"number": 0.784, "median_distance_angstrom": 1.644}}, "Si": {"N": {"number": 1.718, "median_distance_angstrom": 1.713}, "O": {"number": 2.321, "median_distance_angstrom": 1.644}}}, "spectrum": {"note": "Near and below the gap it includes the defect states that so fast a quench leaves.", "photon_energy_ev": [4.1, 4.6, 5.1, 5.6, 6.1, 6.6, 7.1, 7.6, 8.1], "epsilon_2": [0.005, 0.014, 0.048, 0.13, 0.28, 0.492, 0.79, 1.184, 1.59]}, "notes_on_the_results": {"remarks": ["HSE06's highest filled and lowest empty levels at Γ, which may be a defect's, lie 3.94, 4.68, 4.11, 4.62 eV apart in the cells. It puts the six levels on each side of the gap 0.94 eV further apart, on average, than r²SCAN does.", "Tauc's line is fitted to the cells' mean r²SCAN spectrum of independent electrons, raised by that much, where α is 30,000 to 200,000 cm⁻¹. α first reaches 10,000 cm⁻¹ at 5.30 eV and 100,000 cm⁻¹ at 6.85 eV.", "The cells' own indices are 1.776, 1.803, 1.753, 1.791, and those cells' mean density is 3.003 g/cm³."]}, "run_times": ["melt and quench on the learned potential PET-MAD-S 1.6 (with VASP's single points, to correct its pressure), 6 runs (97 to 102 atoms): 5,715 to 5,979 s each on 4 vCPUs (AMD EPYC).", "r²SCAN+rVV10 relaxation in VASP, 6 runs (97 to 102 atoms): 160 to 428 s each on 16 vCPUs (AMD EPYC, Intel Xeon).", "r²SCAN response to a field in VASP, 4 runs (97 to 102 atoms): 500 to 1,167 s each on 16 vCPUs (AMD EPYC).", "r²SCAN+rVV10 force constants in VASP, 4 runs (97 to 102 atoms): 356 to 577 s each on 16 vCPUs (AMD EPYC).", "r²SCAN+rVV10 elastic constants in VASP, 6 runs (97 to 102 atoms): 394 to 808 s each on 16 vCPUs (AMD EPYC).", "HSE06 levels in VASP, 4 runs (97 to 102 atoms): 73 to 86 s each on 16 vCPUs (AMD EPYC).", "r²SCAN optical spectrum in VASP, 4 runs (97 to 102 atoms): 229 to 522 s each on 16 vCPUs (AMD EPYC, Intel Xeon)."]}